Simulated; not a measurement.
{"formula": "BiCmO3", "space_group": "C2/m", "property": "band gap", "method": {"name": "HSE06, without phonons or spin–orbit coupling, but for the values that name the coupling", "program": "dft", "known_error": "We have no test on such magnets, and in our tests on four magnetic dioxides of actinides HSE06 missed the measured gap by 0.3 eV on average."}, "notes": ["That is with the moments along c, and is only an estimate, since a magnet's band edges may be other states in the two methods.", "Coordinates of k are in the reciprocal axes of the conventional cell.", "The remaining notes are on the crystal's structure and ground state.", "Nearly all the compounds of Cm from which the hull is built are copies of like elements' compounds, so a missing competing phase is likelier than usual.", "r²SCAN can choose the wrong magnetic order, or give one to a crystal that really has none."], "caution": "The crystal's structure or ground state is in some doubt; see the notes after the results.", "values": {"band_gap_eV": 2.94, "gap_type": "indirect", "valence_top_at": "zone-boundary point k = (1, 0, −0.5)", "conduction_bottom_at": "zone-boundary point k = (0, 0, 0.5)", "least_direct_gap_eV": 3.07, "least_direct_gap_at": "zone-boundary point k = (0, 0, 0.5)", "band_gap_with_spin_orbit_eV": 2.22}, "structure": {"cell": {"a": 13.807, "b": 3.776, "c": 6.861, "beta": 118.7}, "sites": [["Bi", "4i", 0.1182, 0, 0.4568], ["Cm", "4i", 0.3668, 0, 0.029], ["O", "4i", 0.0615, 0, 0.7148], ["O", "4i", 0.2403, 0, 0.1724], ["O", "4i", 0.4261, 0, 0.752]], "relaxed_in": "r²SCAN", "starting_structure": "a guess, made by putting other elements into another crystal's structure, with its cell estimated from like compounds, by learned potentials and a fit to DFT's volumes"}, "ground_state": {"method": "r²SCAN", "program": "dft", "energy_above_hull_meV_per_atom": 0, "band_gap_eV": 1.97, "band_gap_with_spin_orbit_eV": 1.24, "magnetic_order": "antiferromagnetic"}, "notes_on_the_results": {"notes": ["The gap with spin–orbit coupling is HSE06's, less the 0.72 eV that the coupling takes from the gap in r²SCAN on this structure.", "The remaining notes are on the crystal's structure and ground state.", "In rougher runs, whose k-points may differ, another magnetic order lies only 0.2 meV per Cm above the one that is given, and has a gap in r²SCAN that is about 0.5 eV narrower."]}, "run_times": {"this_property": ["HSE06 single point with band energies (10 atoms, 48 k-points, bands at 5 k-points, spin-polarised): 4.5 min on 16 vCPUs (Intel Xeon)."]}}